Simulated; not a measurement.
{"material": "amorphous Al₄₇Si₂₉P₁₅Li₉ oxide", "family": "silicate glasses and oxynitrides", "design": {"base": "Al", "second": "P", "second_percent": 15, "third": "Si", "third_percent": 29, "fourth": "Li", "fourth_percent": 9, "nitrogen": 0}, "nominal_atomic_percent": {"Al": 17.38, "Li": 3.33, "O": 63.03, "P": 5.55, "Si": 10.72}, "method": "One cell of this glass, which learned potentials quenched from the melt and DFT then relaxed. One cell's values scatter about the glass's. Springs kept the hot anions from pairing. So fast a quench leaves more disorder than a real glass has, and the composition may really crystallise or unmix. VASP then calculated the cells in r²SCAN+rVV10 at one k-point, without spin. A cell counts as relaxed if no force is over 0.15 eV/Å. A learned potential proposes how the ions follow a strain or a field, and directions in which it slides are pinned. That can leave one cell's modulus a fifth too high. The moduli are Voigt's averages, an upper bound. Neighbours are counted within 1.32 times the cation's usual distance to its three nearest anions, and their means are over the cations. The mean bond length averages each kind of bond's median. The formation energy is from the elements' crystals and molecules, whose runs had their own cutoff and k-meshes, with no correction. The electrons' responses are plain r²SCAN's. The spectrum is of independent electrons on a finer mesh, with the empty bands raised by HSE06's shift. Tauc's line is fitted where α is 30,000 to 200,000 per cm, and no gap is given where it ends well below the cells' lowest transitions. The index is at 633 nm, from ε∞ in a finite field, with that spectrum's dispersion.", "check_against_measurements": {"summary": "Against measurements on dense films and bulk glasses of oxides and oxynitrides, this method's mean error, and its root-mean-square error in a change, were: density 1% low and 5% (45 cases); Young's modulus 18% low and 21% (29 cases); index 1% high and 3% (34 cases); dielectric constant κ 3% low and 37% (76 cases); Tauc gap 13% low and 23% (31 cases, and 1 with no value). Over amorphous materials of all sorts, they were 1% high and 2% for 50 bond lengths, and 1% high and 13% for 53 coordination numbers. No formation energy or thermal conductivity was compared.", "properties": {"density": {"bar": "met", "least_change_taken_as_resolved": "12%"}, "Young's modulus": {"bar": "missed, with an error in a change of 21% (23% among films), against a bar of 11% and 64% for predicting no change", "least_change_taken_as_resolved": "26%"}, "refractive index": {"bar": "missed, with an error in a change of 4.1% among films, against a bar of 3.5% and 19% for predicting no change", "least_change_taken_as_resolved": "7%"}, "dielectric constant κ": {"bar": "missed, with an error in a change of 37% (45% among films), against a bar of 15% and 90% for predicting no change", "least_change_taken_as_resolved": "45%"}, "Tauc gap": {"bar": "missed, with an error in a change of 23%, against a bar of 9% and 39% for predicting no change", "least_change_taken_as_resolved": "26%"}, "mean bond length": {"bar": "missed, with an error in a change of 2.7% among films, against a bar of 2% and 22% for predicting no change", "least_change_taken_as_resolved": "4%"}, "mean coordination number": {"bar": "missed, with an error in a change of 13% (15% among films), against a bar of 10% and 69% for predicting no change", "least_change_taken_as_resolved": "17%"}}}, "atoms_in_the_cell": {"Al": 17, "Li": 3, "O": 64, "P": 6, "Si": 11}, "density_g_per_cm3": 2.668, "youngs_modulus_gpa": 94.189, "mean_coordination": 4.162, "mean_bond_length_angstrom": 1.712, "formation_energy_ev_per_atom": -2.938, "static_dielectric_constant": 5.972, "refractive_index": 1.566, "tauc_gap_ev": 6.403, "bulk_modulus_gpa": 59.405, "shear_modulus_gpa": 38.11, "electronic_dielectric_constant": 2.422, "hse06_gap_between_levels_at_gamma_ev": 6.062, "failures": [], "structure_from_the_learned_potential": {"cubic_cell_side_angstrom": 10.749, "positions_angstrom": {"Al": [[10.186, 4.566, 8.973], [1.803, 10.653, 0.513], [6.829, 1.652, 2.579], [4.65, 3.697, 10.244], [3.246, 10.238, 8.499], [8.735, 3.111, 3.53], [6.082, 9.191, 9.222], [4.742, 6.163, 5.054], [7.976, 0.098, 5.19], [4.364, 8.772, 0.452], [10.506, 9.435, 6.034], [1.862, 6.61, 4.482], [9.15, 8.85, 3.058], [2.207, 1.568, 3.993], [7.302, 4.353, 8.822], [6.308, 4.913, 2.573], [5.159, 9.374, 6.132]], "Li": [[6.254, 6.807, 7.585], [8.978, 2.786, 0.529], [0.57, 1.873, 5.944]], "O": [[9.836, 8.452, 7.379], [5.583, 3.756, 8.63], [5.779, 2.49, 0.094], [4.66, 4.189, 2.215], [6.053, 5.74, 4.033], [5.028, 9.23, 2.579], [8.754, 3.911, 9.7], [5.834, 10.71, 10.391], [9.518, 8.066, 1.358], [4.161, 9.218, 9.504], [5.057, 7.981, 4.859], [6.862, 5.803, 1.198], [9.134, 3.176, 5.273], [1.856, 7.39, 2.97], [9.766, 10.4, 2.448], [3.489, 10.332, 1.014], [1.017, 4.396, 9.566], [10.214, 4.042, 7.257], [0.787, 6.754, 0.605], [6.57, 9.785, 4.927], [10.415, 8.385, 9.772], [1.184, 2.173, 8.335], [9.924, 6.281, 8.619], [5.853, 8.663, 7.543], [3.076, 4.083, 7.865], [9.29, 9.695, 4.846], [3.109, 2.926, 10.181], [9.77, 7.32, 3.88], [4.795, 2.846, 6.294], [2.635, 3.072, 3.167], [3.321, 5.351, 4.046], [7.585, 1.186, 0.988], [1.679, 10.615, 9.411], [9.844, 0.639, 9.04], [6.952, 6.033, 9.228], [1.018, 9.159, 0.894], [7.447, 8.376, 2.998], [1.076, 8.33, 5.56], [3.704, 1.062, 7.986], [1.327, 7.548, 8.07], [4.66, 0.246, 5.768], [2.956, 0.113, 3.473], [0.485, 1.315, 3.988], [4.769, 5.403, 10.492], [2.374, 5.101, 1.766], [5.91, 7.952, 10.623], [7.719, 4.253, 7.101], [7.861, 1.347, 3.968], [5.074, 5.486, 6.665], [0.518, 0.035, 6.937], [2.926, 6.791, 5.913], [9.229, 4.89, 3.273], [0.535, 5.486, 4.602], [2.495, 1.813, 5.69], [0.984, 1.112, 1.369], [3.182, 9.185, 7.048], [7.414, 1.498, 9.225], [8.247, 0.511, 6.874], [5.223, 1.096, 2.555], [3.374, 7.448, 0.858], [9.065, 5.674, 5.644], [7.784, 9.677, 9.042], [7.166, 3.38, 2.712], [9.676, 2.385, 2.245]], "P": [[9.024, 4.241, 6.339], [9.84, 5.874, 4.232], [10.539, 7.621, 8.412], [6.611, 1.245, 10.548], [0.009, 8.1, 0.555], [3.283, 4.373, 2.798]], "Si": [[2.115, 3.376, 9.008], [8.333, 0.292, 8.46], [3.903, 1.473, 6.427], [0.581, 0.684, 8.422], [4.175, 10.663, 2.503], [2.188, 7.99, 6.7], [6.119, 6.294, 10.623], [10.556, 1.036, 2.506], [6.119, 8.717, 3.753], [2.17, 6.732, 1.553], [4.619, 4.083, 7.314]]}}, "structure_relaxed_by_dft": {"cubic_cell_side_angstrom": 10.754, "positions_angstrom": {"Al": [[10.19, 4.573, 8.984], [1.81, 10.663, 0.506], [6.826, 1.656, 2.59], [4.654, 3.692, 10.242], [3.258, 10.243, 8.511], [8.74, 3.112, 3.535], [6.085, 9.2, 9.244], [4.722, 6.181, 5.06], [7.99, 0.097, 5.194], [4.364, 8.766, 0.466], [10.521, 9.439, 6.023], [1.857, 6.63, 4.491], [9.159, 8.857, 3.051], [2.206, 1.568, 4.001], [7.298, 4.358, 8.812], [6.305, 4.919, 2.578], [5.171, 9.386, 6.134]], "Li": [[6.237, 6.822, 7.587], [8.971, 2.817, 0.536], [0.554, 1.874, 5.939]], "O": [[9.853, 8.459, 7.374], [5.583, 3.758, 8.628], [5.782, 2.486, 0.081], [4.657, 4.198, 2.229], [6.031, 5.777, 4.019], [5.025, 9.23, 2.583], [8.747, 3.922, 9.699], [5.844, 10.712, 10.406], [9.542, 8.072, 1.36], [4.164, 9.222, 9.524], [5.055, 7.995, 4.868], [6.873, 5.792, 1.196], [9.145, 3.177, 5.276], [1.835, 7.387, 2.966], [9.77, 10.404, 2.436], [3.49, 10.331, 1.017], [1.014, 4.395, 9.575], [10.214, 4.042, 7.268], [0.794, 6.76, 0.588], [6.583, 9.787, 4.933], [10.423, 8.38, 9.773], [1.183, 2.172, 8.336], [9.941, 6.284, 8.61], [5.851, 8.689, 7.559], [3.071, 4.084, 7.864], [9.301, 9.701, 4.84], [3.114, 2.917, 10.181], [9.756, 7.319, 3.886], [4.795, 2.848, 6.293], [2.647, 3.068, 3.179], [3.309, 5.355, 4.048], [7.582, 1.198, 0.998], [1.687, 10.619, 9.409], [9.855, 0.629, 9.045], [6.951, 6.038, 9.222], [1.03, 9.165, 0.874], [7.453, 8.395, 2.984], [1.084, 8.322, 5.556], [3.722, 1.058, 7.992], [1.327, 7.557, 8.071], [4.663, 0.244, 5.761], [2.949, 0.108, 3.481], [0.483, 1.313, 3.99], [4.78, 5.396, 10.498], [2.369, 5.09, 1.774], [5.912, 7.953, 10.639], [7.723, 4.245, 7.096], [7.862, 1.347, 3.974], [5.073, 5.49, 6.663], [0.524, 0.024, 6.938], [2.942, 6.8, 5.913], [9.238, 4.89, 3.283], [0.534, 5.499, 4.612], [2.495, 1.814, 5.697], [0.988, 1.114, 1.365], [3.186, 9.196, 7.058], [7.42, 1.492, 9.238], [8.25, 0.514, 6.881], [5.222, 1.09, 2.555], [3.388, 7.432, 0.873], [9.072, 5.668, 5.648], [7.79, 9.675, 9.056], [7.161, 3.386, 2.731], [9.681, 2.39, 2.249]], "P": [[9.031, 4.237, 6.344], [9.845, 5.878, 4.239], [10.546, 7.627, 8.41], [6.615, 1.242, 10.559], [0.019, 8.108, 0.549], [3.279, 4.374, 2.808]], "Si": [[2.112, 3.377, 9.013], [8.34, 0.286, 8.471], [3.905, 1.47, 6.429], [0.587, 0.68, 8.423], [4.17, 10.664, 2.507], [2.199, 7.997, 6.705], [6.129, 6.295, 10.627], [10.562, 1.037, 2.502], [6.126, 8.719, 3.755], [2.168, 6.723, 1.551], [4.616, 4.087, 7.313]]}}, "run_times": ["melt and quench on the learned potential PET-MAD-S 1.6 (with VASP's single points, to correct its pressure), 6 runs (99 to 102 atoms): 6,305 to 7,341 s each on 4 vCPUs (AMD EPYC).", "r²SCAN+rVV10 relaxation in VASP, 6 runs (99 to 102 atoms): 190 to 587 s each on 16 vCPUs (AMD EPYC, Intel Xeon).", "r²SCAN response to a field in VASP, 4 runs (99 to 102 atoms): 550 to 1,337 s each on 16 vCPUs (AMD EPYC, Intel Xeon).", "r²SCAN+rVV10 force constants in VASP, 4 runs (99 to 102 atoms): 336 to 661 s each on 16 vCPUs (AMD EPYC, Intel Xeon).", "r²SCAN+rVV10 elastic constants in VASP, 6 runs (99 to 102 atoms): 621 to 1,635 s each on 16 vCPUs (AMD EPYC).", "HSE06 levels in VASP, 4 runs (99 to 102 atoms): 88 to 103 s each on 16 vCPUs (AMD EPYC, Intel Xeon).", "r²SCAN optical spectrum in VASP, 4 runs (99 to 102 atoms): 363 to 835 s each on 16 vCPUs (AMD EPYC, Intel Xeon).", "r²SCAN response to a field in VASP (again, by damped steps, as the Born charges had missed their sum rule) (100 atoms): 1,890 s on 16 vCPUs (AMD EPYC)."]}